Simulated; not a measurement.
{"formula": "Sc4Rh7Sn6", "space_group": "Im-3m", "property": "relaxed structure and formation energy", "method": {"name": "r²SCAN", "program": "dft", "known_error": "On alloys and other crystals with few anions or none in our tests, it missed measured formation enthalpies by 0.05 eV per atom and volumes by 1.5% on average. Its competing phases and elements may have used any of our builds. Put on one zero, their energies agreed within 0.13 meV per atom in nine of ten, but about one magnetic run in fifty ended in another state."}, "notes": ["A learned potential took the relaxation's first steps, and DFT finished it. No distortion of lower symmetry was looked for, except any that an order of spins or orbitals brings, so the crystal may be unstable against one.", "The values with spin–orbit coupling rest on a further run, with no atom moved. All the others leave it out.", "The hull is built from a list of measured and predicted phases of these elements, in the same method. Most of those were relaxed by a learned potential and then loosely by DFT, which in a few left the potential's cell as it was.", "In our tests the cohesive energies of 22 transition metals missed by 0.4 eV per atom on average, and a compound carries its elements' errors in proportion.", "The states at the Fermi level are averaged over about 0.1 eV.", "A label such as Rh1 counts that element's sites, in the structure's order.", "The formation energy is relative to hcp Sc (ferromagnetic in r²SCAN, unlike the real metal; the moments lower that metal by about 40 meV per Sc atom), fcc Rh and grey Sn.", "Our list of phases has no other structure of this formula, so none was compared.", "r²SCAN puts grey tin, the reference for Sn, about 0.1 eV per atom too far below white tin, the metal (against the real difference in Mehl et al., arXiv:2010.07168). So a metal's formation energy can be about 0.1 eV too high for each Sn atom, as our fit to measured intermetallics also finds, with a wide scatter. That changes its energy above the hull only where elemental Sn is a competing phase."], "structure": {"cell": {"a": 8.527}, "sites": [["Sc", "8c", 0.25, 0.25, 0.25], ["Rh", "2a", 0, 0, 0], ["Rh", "12d", 0.25, 0, 0.5], ["Sn", "12e", 0.312, 0, 0]], "relaxed_in": "r²SCAN", "before_relaxation": {"source": "a guess, made by putting other elements into another crystal's structure, and relaxing or resizing it with learned potentials", "space_group": "Im-3m", "cell": {"a": 8.524}, "sites": [["Sc", "8c", 0.25, 0.25, 0.25], ["Rh", "2a", 0, 0, 0], ["Rh", "12d", 0.25, 0, 0.5], ["Sn", "12e", 0.312, 0, 0]]}}, "values": {"formation_energy_eV_per_atom": -0.794, "energy_above_hull_meV_per_atom": 69, "cohesive_energy_eV_per_atom": 5.13, "band_gap_eV": 0.0, "states_at_fermi_level_per_eV_per_atom": 0.45, "unenhanced_sommerfeld_coefficient_mJ_per_K2_per_mol_of_atoms": 1.06, "density_g_per_cm3": 8.64, "volume_Å3_per_atom": 18.23, "magnetic_order": "none", "formation_energy_with_spin_orbit_eV_per_atom": -0.792, "band_gap_with_spin_orbit_eV": 0.0, "states_at_fermi_level_with_spin_orbit_per_eV_per_atom": 0.45, "dimensions_of_bonding": 3, "is_polar": false, "nearest_neighbours_Å": {"Rh–Sn": 2.66, "Sc–Rh": 3.01}, "neighbours": {"Sc": "6 Rh at 3.01 Å and 6 Sn at 3.06 Å [distorted cuboctahedron]", "Rh1": "6 Sn at 2.66 Å [octahedron]", "Rh2": "4 Sn at 2.67 Å, 4 Rh at 3.01 Å and 4 Sc at 3.01 Å [cuboctahedron]", "Sn": "5 Rh (1 at 2.66 and 4 at 2.67 Å) and 4 Sc at 3.06 Å"}, "shortest_distances_of_other_pairs_Å": {"Sn–Sn": 3.21}, "lowest_mixture_of_other_formulas": [{"formula": "Sc2Rh3Sn2", "space_group": "R3m", "share_of_atoms": 0.824, "formation_energy_eV_per_atom": -0.962, "structure_is_by_analogy": true}, {"formula": "RhSn2", "space_group": "Fm-3m", "share_of_atoms": 0.176, "formation_energy_eV_per_atom": -0.407, "structure_is_by_analogy": true}], "energy_above_that_mixture_meV_per_atom": 69}, "notes_on_the_results": {"notes": ["The relaxed crystal is itself among the listed phases, one built by analogy with a form of Sc₄Rh₇Ge₆.", "No lower state came from starting with parallel or opposed spins."]}, "run_times": {"relaxation_and_ground_state": ["The learned potential PET-MAD, first guess at the structure, which DFT may not use (17 atoms): 9 s on 4 vCPUs (AMD EPYC).", "r²SCAN single point, 7 runs (17 atoms): from 6 s (5×5×5 k-mesh, light settings) to 11 s (7×7×7 k-mesh) on 4 vCPUs (AMD EPYC), summing to 59 s.", "r²SCAN single point, 3 runs (spin-polarised, light settings): from 18 s to 31 s (both of those: 34 atoms, 54 k-points) on 16 vCPUs (Intel Xeon), summing to 69 s.", "r²SCAN relaxation (17 atoms, 5×5×5 k-mesh, 3 steps): 6 s on 16 vCPUs (Intel Xeon).", "r²SCAN single point with band energies (17 atoms, 6×6×6 k-mesh, bands at 47 k-points): 10 s on 16 vCPUs (Intel Xeon).", "r²SCAN single point with density of states (17 atoms, 4×4×4 k-mesh, 8×8×8 k-mesh for the density of states): 12 s on 4 vCPUs (AMD EPYC).", "r²SCAN+SOC single point with density of states (17 atoms, 4×4×4 k-mesh, 8×8×8 k-mesh for the density of states): 57 s on 16 vCPUs (Intel Xeon).", "Together these used 43 vCPU-minutes."]}}